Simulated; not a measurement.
{"formula": "Na2Ta2SeS3", "space_group": "P3m1", "property": "refractive index and optical absorption", "method": {"name": "r²SCAN by independent particles, moved to HSE06's gap, without excitons, local fields, phonons or spin–orbit coupling", "program": "dft", "known_error": "In our tests on 54 crystals with direct gaps over 1.2 eV, it missed the refractive index measured below the gap by 3% on average, while Abbe numbers were about a quarter too high, and absorption near the edge was often only half the measured."}, "caution": "Some of these results are doubtful; see the notes after them.", "values": {"refractive_index_at_long_wavelengths": 3.19, "electronic_permittivity": 10.2, "refractive_index_at_589_nm": 4.37, "refractive_index_at_589_nm_by_polarisation": {"across c": 4.9, "along c": 3.14}, "birefringence_at_long_wavelengths": 0.749, "birefringence_at_589_nm": 1.76, "abbe_number": null, "onset_of_direct_absorption_at_1_per_μm_eV": 1.8, "onset_above_band_gap_eV": 0.81, "onset_of_direct_absorption_at_10_per_μm_eV": 1.91, "direct_absorption_at_589_nm_per_μm": 22, "efficiency_of_an_ideal_solar_cell_0.5_μm_thick_by_direct_absorption_percent": 12.4}, "structure": {"cell": {"a": 3.426, "c": 14.375}, "sites": [["Na", "1a", 0, 0, 0], ["Na", "1a", 0, 0, 0.4909], ["Ta", "1a", 0, 0, 0.2446], ["Ta", "1a", 0, 0, 0.735], ["Se", "1b", "1/3", "2/3", 0.8521], ["S", "1b", "1/3", "2/3", 0.6283], ["S", "1c", "2/3", "1/3", 0.1372], ["S", "1c", "2/3", "1/3", 0.3519]], "relaxed_in": "r²SCAN", "starting_structure": "a calculated one from the Open Quantum Materials Database"}, "ground_state": {"method": "r²SCAN", "program": "dft", "energy_above_hull_meV_per_atom": 7, "magnetic_order": "none"}, "notes_on_the_results": {"notes": ["Every transition is moved up by 0.26 eV, which makes the least direct gap 1.60 eV, as in HSE06. The band gap in HSE06 is 0.99 eV, and without phonons nothing is absorbed between the two.", "The transition across r²SCAN's least direct gap, at H, is forbidden or nearly so: its Kane energy 2|p|²/m is under 0.01 eV. The first transition at that point whose mean Kane energy is 1 eV or more lies 0.23 eV higher.", "Some polarisation reaches 1 per μm at 1.79 eV, and at 2.03 eV all of them do, a spread of 0.24 eV. By axis, it is first reached at 1.79 eV across c and 2.03 eV along c.", "Up to 9 eV, the mean ε₂, smoothed by 0.1 eV, has peaks of 13 at 2.4 eV, 4.8 at 4.2 eV and 9.8 at 6.3 eV.", "Light of 589 nm lies above the direct gap, so the index there is the real part of a complex one, which we haven't tested and which can change fast with the wavelength. The mean index doesn't rise from 656 nm to 486, where it is 4.27 and 3.31, so it has no Abbe number.", "Sunlight (AM1.5G) offers 48.6 mA/cm² above the band gap of 0.99 eV, of which a film 500 nm thick on a mirror, with no reflection at its front, absorbs 19.9 by direct transitions. With only the radiative loss of a perfect absorber with that gap, a film's efficiency would be 12.4%. With so indirect a gap a real film also absorbs with a phonon's help, as silicon does, and could be far more efficient.", "Spin–orbit coupling, which is left out, narrows the least direct gap by 0.20 eV, and may move the onsets by as much.", "The onsets share the error of HSE06's gap. In our tests on 27 semiconductors to which it gave under 1 eV, HSE06 missed the measured gap by 0.2 eV on average.", "The remaining notes are on the crystal's structure and ground state.", "At its size, the gap in r²SCAN is typically 20 to 40% too narrow, by our tests, and can be under half the real one."]}, "run_times": {"this_property": ["HSE06 single point with band energies (8 atoms, 144 k-points, bands at 6 k-points): 24 s on 16 vCPUs (AMD EPYC).", "HSE06 single point (8 atoms, 144 k-points): 28 s on 16 vCPUs (Intel Xeon).", "r²SCAN single point with independent-particle optics (8 atoms, 300 k-points, 79 bands, k·p interpolation between the k-points): 64 s on 4 vCPUs (Intel Xeon).", "r²SCAN single point with independent-particle optics (8 atoms, 300 k-points, 1 k-point for the optics, 22 empty bands): 29 s on 4 vCPUs (Intel Xeon).", "Together these used 20 vCPU-minutes."]}}